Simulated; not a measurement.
{"formula": "ErCoC2", "space_group": "Amm2", "property": "Bader charges", "method": {"name": "r²SCAN, with Bader's analysis of the density", "program": "our DFT code", "known_error": "In our tests on ten compounds of lanthanides with 4f in the core, our DFT code's charge on the lanthanide was 0.03 to 0.08 e higher than VASP's, and no other element's differed by more."}, "notes": ["A Bader charge is not an oxidation state: in a salt it's usually smaller, and in an alloy it also counts how the atoms share the space.", "Our own script averages the atoms' charges, and gives any maximum of the density on a bond between two like atoms of a non-metal or metalloid to those atoms.", "Electrons between the atoms, as in an electride, count as an atom's unless the density has a maximum there.", "The remaining notes are on the crystal's structure and ground state.", "Er is calculated as trivalent, with its 4f electrons held in the core, so their moment and levels are left out. Its PAW file is pslibrary's, regenerated with an added f projector that was set by agreement with VASP."], "structure": {"cell": {"a": 3.499, "b": 4.456, "c": 5.933}, "sites": [["Er", "2a", 0, 0, 0], ["Co", "2b", 0.5, 0, 0.3842], ["C", "4e", 0.5, 0.1544, 0.693]], "relaxed_in": "r²SCAN", "starting_structure": "a calculated one from the Materials Project"}, "values": {"mean_charges_e": {"Er": 1.82, "Co": 0.13, "C": -0.97}, "mean_basin_volumes_Å3": {"Er": 13.4, "Co": 12.1, "C": 10.4}}, "ground_state": {"method": "r²SCAN", "program": "our DFT code", "energy_above_hull_meV_per_atom": 0, "magnetic_order_without_4f_moments": "none"}, "run_times": {"this_property": ["Our DFT code, r²SCAN single point with Bader charges (4 atoms, 4,500 k-points): 42 s on 4 vCPUs (AMD EPYC)."]}}